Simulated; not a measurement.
{"formula": "Mg2HfPd2", "space_group": "Cmmm", "property": "plasma frequency and Fermi velocity", "method": {"name": "r²SCAN", "program": "The DFT code and BoltzTraP2 26.3.1", "known_error": "In our tests on 28 metals, its plasma frequencies missed the measured ones by 13% in the median and were mostly too high, most of all in the magnets Fe and FeSn, at 1.7 and 2.6 times the measured."}, "notes": ["BoltzTraP2 interpolated the bands from 371 irreducible k-points. The sums over the Fermi surface are at 300 K, without spin–orbit coupling. The plasma frequency is Drude's, unscreened. All electrons are taken to have one mean free path λ, which isn't calculated. Correlations that make electrons heavier are left out."], "structure": {"cell": {"a": 3.249, "b": 18.585, "c": 3.242}, "sites": [["Mg", "4i", 0, 0.1746, 0], ["Hf", "2a", 0, 0, 0], ["Pd", "4j", 0, 0.4148, 0.5]], "relaxed_in": "r²SCAN", "starting_structure": "a calculated one from the Alexandria database"}, "values": {"plasma_frequency_eV": 5.52, "rms_fermi_velocity_1e5_m_per_s": 6.83, "resistivity_times_mean_free_path_1e-16_ohm_m2": 11.7, "lowest_plasma_frequency_eV": 5.38, "highest_plasma_frequency_eV": 5.75, "resistivity_times_mean_free_path_along_best_axis_1e-16_ohm_m2": 10.9, "resistivity_times_mean_free_path_along_worst_axis_1e-16_ohm_m2": 12.7}, "ground_state": {"method": "r²SCAN", "program": "dft", "energy_above_hull_meV_per_atom": 90, "magnetic_order": "none"}, "notes_on_the_results": {"notes": ["The plasma frequency is 5.75 eV along a, 5.41 along c and 5.38 along b, with a root mean square of 5.52. On their own k-mesh, these sums have 0.49 states per eV and atom at the Fermi level.", "The resistivity times λ is 10.9 × 10⁻¹⁶ Ω m² along a, 11.5 along b and 12.7 along c, with a harmonic mean of 11.7."]}, "run_times": {"this_property": ["r²SCAN single point with band energies, 3 runs (5 atoms, 560 k-points): from 15 s (bands at 144 k-points) to 21 s (bands at 320 k-points) on 4 vCPUs (Intel Xeon), summing to 55 s.", "BoltzTraP2, band interpolation and Boltzmann transport, 2 runs (5 atoms): 10 s (3 bands, 144 irreducible k-points) and 11 s (5 bands, 371 irreducible k-points) on 4 vCPUs (Intel Xeon).", "Together these used 5.1 vCPU-minutes."]}}